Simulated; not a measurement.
{"formula": "AgScSnS4", "space_group": "Imma", "property": "dielectric response", "method": {"name": "r²SCAN perturbation theory, at 0 K", "program": "dft", "known_error": "In our tests against measurements, in r²SCAN, electronic permittivities over 5, in transition metals' compounds, were typically 16% too high (12 crystals), and static ones under 20 in those compounds were 13% off (10, mostly measured at room temperature)."}, "notes": ["In our tests on crystals that have gaps under 1.5 eV and no Pb or Bi, the electronic permittivity was up to 40% off.", "The indices and the reflectance, at normal incidence, hold well below the gap and above the vibrations, and the polarisability is by Clausius and Mossotti's relation. A single permittivity is a mean over directions, and the single index and the reflectance follow from the mean electronic permittivity. The principal indices are listed lowest first, and the birefringence is their spread.", "Tensors have x along a and y in the plane of a and b, and a Born tensor is that of the atom at its site's listed position, with a row for each direction of the field. An element's sites are numbered in the structure's order.", "The listed frequencies are harmonic, at Γ and transverse, with each degenerate set given once. Stability away from Γ wasn't calculated.", "The values leave out spin–orbit coupling.", "The remaining notes are on the crystal's structure and ground state.", "r²SCAN puts Cu's and Ag's filled d levels too high, so such a compound's gap is typically 0.6 to 1.1 eV too narrow, and can close."], "caution": "Some of these results are doubtful; see the notes after them.", "values": {"static_permittivity": 14.9, "electronic_permittivity": 8.24, "ionic_permittivity": 6.66, "refractive_index": 2.87, "principal_refractive_indices": [2.815, 2.864, 2.933], "birefringence": 0.118, "reflectance_below_the_gap": 0.234, "electronic_polarisability_Å3_per_formula_unit": 26.3, "static_permittivity_tensor": [[15.3, 0, 0], [0, 14.9, 0], [0, 0, 14.5]], "electronic_permittivity_tensor": [[8.6, 0, 0], [0, 7.92, 0], [0, 0, 8.2]], "born_charges_e": [{"site": "Ag", "mean": 0.97, "tensor": [[1.04, 0, 0], [0, 0.94, 0], [0, 0, 0.93]]}, {"site": "Sc", "mean": 3.79, "tensor": [[4.58, 0, 1.54], [0, 3.12, 0], [1.6, 0, 3.66]]}, {"site": "Sn", "mean": 4.02, "tensor": [[2.91, 0, 0], [0, 5.06, 1.12], [0, 0.94, 4.08]]}, {"site": "S1", "mean": -2.25, "tensor": [[-2.4, 0, 0], [0, -2.12, -0.29], [0, -0.57, -2.24]]}, {"site": "S2", "mean": -2.13, "tensor": [[-1.87, 0, -0.5], [0, -2.44, 0], [-0.16, 0, -2.09]]}], "infrared_active_frequencies_cm-1": [62, 62, 66, 73, 74, 108, 176, 176, 178, 219, 226, 237, 240, 248, 248, 274, 321, 325, 338, 357], "permittivity_that_each_adds": [0.02, 0.05, 0.13, 0.0, 0.0, 0.0, 0.4, 0.24, 0.68, 0.45, 0.21, 0.9, 0.8, 0.67, 1.71, 0.03, 0.02, 0.1, 0.24, 0.0], "other_optical_frequencies_cm-1": [66, 68, 77, 84, 114, 177, 186, 193, 214, 215, 229, 252, 255, 257, 272, 304, 305, 305, 349], "highest_polar_longitudinal_frequency_cm-1": 363}, "structure": {"cell": {"a": 7.577, "b": 7.634, "c": 10.777}, "sites": [["Ag", "4e", 0, 0.25, 0.6343], ["Sc", "4c", 0.25, 0.25, 0.25], ["Sn", "4a", 0, 0, 0], ["S", "8h", 0, 0.0203, 0.2373], ["S", "8i", 0.2323, 0.25, 0.0065]], "relaxed_in": "r²SCAN", "starting_structure": "a calculated one from the Alexandria database"}, "ground_state": {"method": "r²SCAN", "program": "dft", "energy_above_hull_meV_per_atom": 0, "magnetic_order": "none"}, "notes_on_the_results": {"notes": ["The k-mesh may be coarse for the vibrations. It wasn't refined further, since a small error in their forces would change the static permittivity by under 4%.", "The least direct gap is only 0.38 eV in r²SCAN, whose gaps are usually too narrow, so the electronic permittivity and the figures that grow with it may be too large. In our tests r²SCAN's ε∞ was 7% above measurement in GaAs, but 29% in Cu₂O, whose band edge has d states.", "Of the 6.66 that the ions add to the mean permittivity, 1.71 comes from the vibration at 248 cm⁻¹ (kinetic energy 52% S and 43% Sc), 0.90 from that at 237 cm⁻¹ (63% S, 23% Sn and 12% Sc) and 0.80 from that at 240 cm⁻¹ (67% S and 23% Sc). The lowest vibration that adds 0.1 or more is at 66 cm⁻¹ (44% Ag, 41% Sn and 12% S), and adds 0.13. The polar vibrations' mean frequency, weighted by what each adds and taken over inverse squares, is 204 cm⁻¹. That leaves out those under 66 cm⁻¹, which together add only 0.07.", "The lowest optical vibration's kinetic energy is 61% Sn, 22% S and 12% Sc, and the highest one's 74% S and 22% Sc.", "The structure's symmetry forbids piezoelectricity."]}, "run_times": {"this_property": ["r²SCAN DFPT Γ-point phonons, permittivity and Born charges with their ground state (14 atoms, 5×5×5 k-mesh, further k-points of its own for the field's response): 2.0 min on 16 vCPUs (AMD EPYC)."]}}